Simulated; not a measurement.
{"formula": "Ni3Rh2", "space_group": "R-3m", "property": "Bader charges", "method": {"name": "r²SCAN, with Bader's analysis of the density", "program": "our DFT code", "known_error": "In our tests on over 100 crystals, our DFT code's and VASP's mean charges of an element differed by 0.01 e in the median, and by about 0.3 e at most, in perchlorates, where our DFT code's match a calculation with all the electrons."}, "notes": ["Sites are numbered by element in the order of the structure's list, and are given only where an element's atoms differ by 0.05 e or more.", "A Bader charge is not an oxidation state: in a salt it's usually smaller, and in an alloy it also counts how the atoms share the space.", "Our own script averages the atoms' charges, and gives any maximum of the density on a bond between two like atoms of a non-metal or metalloid to those atoms.", "Electrons between the atoms, as in an electride, count as an atom's unless the density has a maximum there.", "The remaining notes are on the crystal's structure and ground state.", "r²SCAN can give a metal moments that are too large, or that the real one lacks, and can choose the wrong order."], "structure": {"cell": {"a": 2.603, "c": 31.073}, "sites": [["Ni", "3a", 0, 0, 0], ["Ni", "6c", 0, 0, 0.198], ["Rh", "6c", 0, 0, 0.401]], "relaxed_in": "r²SCAN", "starting_structure": "a calculated one from the Alexandria database"}, "values": {"mean_charges_e": {"Ni": 0.13, "Rh": -0.19}, "charges_of_unlike_sites_e": {"Ni1": 0.19, "Ni2": 0.09}, "mean_basin_volumes_Å3": {"Ni": 11.0, "Rh": 14.0}}, "ground_state": {"method": "r²SCAN", "program": "our DFT code", "energy_above_hull_meV_per_atom": 43, "magnetic_order": "ferromagnetic"}, "notes_on_the_results": {"notes": ["The remaining notes are on the crystal's structure and ground state.", "Another structure of this formula, one from Alexandria in space group Immm, lies 25 meV per atom below the crystal."]}, "run_times": {"this_property": ["Our DFT code, r²SCAN single point with Bader charges (5 atoms, 1,600 k-points, spin-polarised): 29 s on 4 vCPUs (AMD EPYC)."]}}